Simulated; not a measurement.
{"material": "amorphous Y₀.₈Hf₀.₂O₀.₉₇N₀.₄₂ on GaN", "family": "amorphous insulators on GaN and silicon carbide", "design": {"channel": "GaN", "host": "Y", "guest": "Hf", "share": 0.2, "nitrogen": 0.3}, "what": "one periodic stack of amorphous Y₀.₈Hf₀.₂O₀.₉₇N₀.₄₂ and GaN(0001), with two interfaces", "formula": "Ga120Hf9Y36H18N142O48", "method": "Quenched from the melt with the learned potential PET-MAD, and partly relaxed in r²SCAN with the channel's inner planes held. The barriers use this stack's line-up, HSE06 edges for the channel, and dielectric-dependent PBE0 edges for the vibrating glass. The channel is two mirrored halves, whose backs are capped with hydrogen and face each other across a gap.", "check_against_measurements": {"summary": "Barriers for holes were compared with 18 photoemission values from three groups, mostly of simple oxides on GaN. A change of insulator within one group's values was 0.63 eV off, against 1.03 eV for predicting no change, but among the metal oxides alone it was hardly better than predicting no change. Barriers for electrons failed the same check (1.6 eV off, no better than no change), and oxynitrides, the interface's own dipole and the other properties are unchecked.", "properties": {"barrier for holes": {"bar": "missed, with an error in a change of 0.63 eV, where 0.5 was allowed and predicting no change gives 1.03", "least_change_taken_as_resolved": "0.65 eV"}}, "failed": {"barrier for electrons": "an error in a change of 1.63 eV, against a bar of 0.50 and 1.60 for predicting no change"}}, "known_limit": "Against 12 measured cases on GaN and SiC, ten of this method's conduction edges were within about 0.8 eV, as often high as low. MgO's was about 3 eV too low, and that of an oxide of Al and Ti 1.5 eV too high. So a change in the barrier for electrons between insulators was no better than predicting none.", "caveats": ["By our own rule, a cell is partly crystallised if its cations' strongest Bragg peak is over half a perfect crystal's. Glassy ones have 0.15 to 0.4 of it, and some lie between.", "The hybrid's gaps of these glasses can miss those of real films by about 2 eV either way. Silica's is 9.9 eV against a measured 8.9 (Afanas'ev and Stesmans, 2000), and MgO's barriers on GaN are 2.3 eV for holes and 0.1 for electrons, against a measured 1.2 and 2.8 (Supardan and colleagues, 2019)."], "quench_ps": 13.8, "partly_crystallised": false, "strongest_bragg_peak_of_the_cations": 0.337, "barriers_ev": {"electrons": 1.012, "holes": -0.213}, "r2scan_gap_at_one_k_point_ev": 1.166, "largest_force_left_ev_angstrom": 0.522, "structure_from_learned_potential": {"lattice_angstrom": [[9.567, 5.524, 0.0], [-9.567, 5.524, 0.0], [0.0, 0.0, 47.842]], "sites_fractional": [["Ga", 0.9975, 0.4975, 0.58], ["Ga", 0.1706, 0.8334, 0.5878], ["Ga", 0.9997, 0.9995, 0.5784], ["Ga", 0.1736, 0.3452, 0.5889], ["Ga", 0.3331, 0.6666, 0.5874], ["Ga", 0.3293, 0.1669, 0.5894], ["Ga", 0.5044, 0.508, 0.589], ["Ga", 0.6593, 0.8244, 0.5779], ["Ga", 0.5023, 0.0045, 0.5869], ["Ga", 0.6567, 0.3252, 0.592], ["Ga", 0.8347, 0.671, 0.5872], ["Ga", 0.8355, 0.1503, 0.5902], ["N", 0.1658, 0.6647, 0.5724], ["N", 0.3333, 0.0007, 0.5735], ["N", 0.1631, 0.1721, 0.5732], ["N", 0.3358, 0.5034, 0.573], ["N", 0.4973, 0.8342, 0.5725], ["N", 0.4978, 0.3347, 0.5748], ["N", 0.6724, 0.6655, 0.5705], ["N", 0.8294, 0.9923, 0.5702], ["N", 0.6751, 0.1688, 0.5749], ["N", 0.8283, 0.4982, 0.5756], ["N", 0.0038, 0.8331, 0.573], ["N", 0.9976, 0.3281, 0.5748], ["Ga", 0.1682, 0.6678, 0.5315], ["Ga", 0.3335, 0.0009, 0.5328], ["Ga", 0.1696, 0.1701, 0.5318], ["Ga", 0.3343, 0.5004, 0.5327], ["Ga", 0.4974, 0.8338, 0.5312], ["Ga", 0.5, 0.3336, 0.5338], ["Ga", 0.6666, 0.6641, 0.5305], ["Ga", 0.8328, 0.0009, 0.5297], ["Ga", 0.6683, 0.168, 0.5337], ["Ga", 0.8298, 0.4985, 0.5326], ["Ga", 0.0006, 0.8312, 0.5314], ["Ga", 0.0, 0.3305, 0.5325], ["N", 0.0, 0.5, 0.5188], ["N", 0.1667, 0.8333, 0.5188], ["N", 0.0, 0.0, 0.5188], ["N", 0.1667, 0.3333, 0.5188], ["N", 0.3333, 0.6667, 0.5188], ["N", 0.3333, 0.1667, 0.5188], ["N", 0.5, 0.5, 0.5188], ["N", 0.6667, 0.8333, 0.5188], ["N", 0.5, 0.0, 0.5188], ["N", 0.6667, 0.3333, 0.5188], ["N", 0.8333, 0.6667, 0.5188], ["N", 0.8333, 0.1667, 0.5188], ["Ga", 0.0, 0.5, 0.4779], ["Ga", 0.1667, 0.8333, 0.4779], ["Ga", 0.0, 0.0, 0.4779], ["Ga", 0.1667, 0.3333, 0.4779], ["Ga", 0.3333, 0.6667, 0.4779], ["Ga", 0.3333, 0.1667, 0.4779], ["Ga", 0.5, 0.5, 0.4779], ["Ga", 0.6667, 0.8333, 0.4779], ["Ga", 0.5, 0.0, 0.4779], ["Ga", 0.6667, 0.3333, 0.4779], ["Ga", 0.8333, 0.6667, 0.4779], ["Ga", 0.8333, 0.1667, 0.4779], ["N", 0.1667, 0.6667, 0.4645], ["N", 0.3333, 1.0, 0.4645], ["N", 0.1667, 0.1667, 0.4645], ["N", 0.3333, 0.5, 0.4645], ["N", 0.5, 0.8333, 0.4645], ["N", 0.5, 0.3333, 0.4645], ["N", 0.6667, 0.6667, 0.4645], ["N", 0.8333, 1.0, 0.4645], ["N", 0.6667, 0.1667, 0.4645], ["N", 0.8333, 0.5, 0.4645], ["N", 0.0, 0.8333, 0.4645], ["N", 1.0, 0.3333, 0.4645], ["Ga", 0.1667, 0.6667, 0.4236], ["Ga", 0.3333, 1.0, 0.4236], ["Ga", 0.1667, 0.1667, 0.4236], ["Ga", 0.3333, 0.5, 0.4236], ["Ga", 0.5, 0.8333, 0.4236], ["Ga", 0.5, 0.3333, 0.4236], ["Ga", 0.6667, 0.6667, 0.4236], ["Ga", 0.8333, 1.0, 0.4236], ["Ga", 0.6667, 0.1667, 0.4236], ["Ga", 0.8333, 0.5, 0.4236], ["Ga", 0.0, 0.8333, 0.4236], ["Ga", 1.0, 0.3333, 0.4236], ["N", 0.0, 0.5, 0.4102], ["N", 0.1667, 0.8333, 0.4102], ["N", 0.0, 0.0, 0.4102], ["N", 0.1667, 0.3333, 0.4102], ["N", 0.3333, 0.6667, 0.4102], ["N", 0.3333, 0.1667, 0.4102], ["N", 0.5, 0.5, 0.4102], ["N", 0.6667, 0.8333, 0.4102], ["N", 0.5, 0.0, 0.4102], ["N", 0.6667, 0.3333, 0.4102], ["N", 0.8333, 0.6667, 0.4102], ["N", 0.8333, 0.1667, 0.4102], ["Ga", 0.0, 0.5, 0.3693], ["Ga", 0.1667, 0.8333, 0.3693], ["Ga", 0.0, 0.0, 0.3693], ["Ga", 0.1667, 0.3333, 0.3693], ["Ga", 0.3333, 0.6667, 0.3693], ["Ga", 0.3333, 0.1667, 0.3693], ["Ga", 0.5, 0.5, 0.3693], ["Ga", 0.6667, 0.8333, 0.3693], ["Ga", 0.5, 0.0, 0.3693], ["Ga", 0.6667, 0.3333, 0.3693], ["Ga", 0.8333, 0.6667, 0.3693], ["Ga", 0.8333, 0.1667, 0.3693], ["N", 0.1667, 0.6667, 0.3559], ["N", 0.3333, 1.0, 0.3559], ["N", 0.1667, 0.1667, 0.3559], ["N", 0.3333, 0.5, 0.3559], ["N", 0.5, 0.8333, 0.3559], ["N", 0.5, 0.3333, 0.3559], ["N", 0.6667, 0.6667, 0.3559], ["N", 0.8333, 1.0, 0.3559], ["N", 0.6667, 0.1667, 0.3559], ["N", 0.8333, 0.5, 0.3559], ["N", 0.0, 0.8333, 0.3559], ["N", 1.0, 0.3333, 0.3559], ["H", 0.3333, 1.0, 0.3346], ["H", 0.1667, 0.1667, 0.3346], ["H", 0.3333, 0.5, 0.3346], ["H", 0.5, 0.8333, 0.3346], ["H", 0.6667, 0.6667, 0.3346], ["H", 0.6667, 0.1667, 0.3346], ["H", 0.8333, 0.5, 0.3346], ["H", 0.0, 0.8333, 0.3346], ["H", 1.0, 0.3333, 0.3346], ["Ga", 0.9997, 0.4939, 0.009], ["Ga", 0.1633, 0.8387, 0.9991], ["Ga", 0.9993, 0.0003, 0.9968], ["Ga", 0.1739, 0.3277, 0.0014], ["Ga", 0.3275, 0.6641, 0.9957], ["Ga", 0.3609, 0.175, 0.9994], ["Ga", 0.5022, 0.5118, 0.9978], ["Ga", 0.6684, 0.8472, 0.9998], ["Ga", 0.4983, 0.998, 0.0057], ["Ga", 0.6471, 0.3152, 0.9988], ["Ga", 0.8253, 0.6498, 0.9996], ["Ga", 0.8417, 0.1759, 0.0002], ["N", 0.1645, 0.6689, 0.0126], ["N", 0.3327, 0.9987, 0.0148], ["N", 0.1766, 0.1601, 0.012], ["N", 0.3328, 0.5037, 0.0127], ["N", 0.4917, 0.8267, 0.0139], ["N", 0.505, 0.3494, 0.015], ["N", 0.6707, 0.6758, 0.0117], ["N", 0.8383, 0.0073, 0.0134], ["N", 0.6677, 0.1631, 0.0145], ["N", 0.8243, 0.4837, 0.0135], ["N", 0.99, 0.826, 0.0121], ["N", 0.0109, 0.3331, 0.016], ["Ga", 0.1699, 0.6698, 0.0545], ["Ga", 0.3323, 0.0003, 0.0553], ["Ga", 0.1679, 0.1646, 0.0535], ["Ga", 0.3339, 0.5009, 0.0535], ["Ga", 0.4988, 0.831, 0.0547], ["Ga", 0.5001, 0.3357, 0.0547], ["Ga", 0.6666, 0.6675, 0.0534], ["Ga", 0.8345, 0.0006, 0.0539], ["Ga", 0.668, 0.1674, 0.0551], ["Ga", 0.8299, 0.4982, 0.0551], ["Ga", 0.9982, 0.8329, 0.0533], ["Ga", 0.0014, 0.331, 0.0562], ["N", 0.0, 0.5, 0.0677], ["N", 0.1667, 0.8333, 0.0677], ["N", 0.0, 0.0, 0.0677], ["N", 0.1667, 0.3333, 0.0677], ["N", 0.3333, 0.6667, 0.0677], ["N", 0.3333, 0.1667, 0.0677], ["N", 0.5, 0.5, 0.0677], ["N", 0.6667, 0.8333, 0.0677], ["N", 0.5, 0.0, 0.0677], ["N", 0.6667, 0.3333, 0.0677], ["N", 0.8333, 0.6667, 0.0677], ["N", 0.8333, 0.1667, 0.0677], ["Ga", 0.0, 0.5, 0.1086], ["Ga", 0.1667, 0.8333, 0.1086], ["Ga", 0.0, 0.0, 0.1086], ["Ga", 0.1667, 0.3333, 0.1086], ["Ga", 0.3333, 0.6667, 0.1086], ["Ga", 0.3333, 0.1667, 0.1086], ["Ga", 0.5, 0.5, 0.1086], ["Ga", 0.6667, 0.8333, 0.1086], ["Ga", 0.5, 0.0, 0.1086], ["Ga", 0.6667, 0.3333, 0.1086], ["Ga", 0.8333, 0.6667, 0.1086], ["Ga", 0.8333, 0.1667, 0.1086], ["N", 0.1667, 0.6667, 0.122], ["N", 0.3333, 1.0, 0.122], ["N", 0.1667, 0.1667, 0.122], ["N", 0.3333, 0.5, 0.122], ["N", 0.5, 0.8333, 0.122], ["N", 0.5, 0.3333, 0.122], ["N", 0.6667, 0.6667, 0.122], ["N", 0.8333, 1.0, 0.122], ["N", 0.6667, 0.1667, 0.122], ["N", 0.8333, 0.5, 0.122], ["N", 0.0, 0.8333, 0.122], ["N", 1.0, 0.3333, 0.122], ["Ga", 0.1667, 0.6667, 0.1629], ["Ga", 0.3333, 1.0, 0.1629], ["Ga", 0.1667, 0.1667, 0.1629], ["Ga", 0.3333, 0.5, 0.1629], ["Ga", 0.5, 0.8333, 0.1629], ["Ga", 0.5, 0.3333, 0.1629], ["Ga", 0.6667, 0.6667, 0.1629], ["Ga", 0.8333, 1.0, 0.1629], ["Ga", 0.6667, 0.1667, 0.1629], ["Ga", 0.8333, 0.5, 0.1629], ["Ga", 0.0, 0.8333, 0.1629], ["Ga", 1.0, 0.3333, 0.1629], ["N", 0.0, 0.5, 0.1762], ["N", 0.1667, 0.8333, 0.1762], ["N", 0.0, 0.0, 0.1762], ["N", 0.1667, 0.3333, 0.1762], ["N", 0.3333, 0.6667, 0.1762], ["N", 0.3333, 0.1667, 0.1762], ["N", 0.5, 0.5, 0.1762], ["N", 0.6667, 0.8333, 0.1762], ["N", 0.5, 0.0, 0.1762], ["N", 0.6667, 0.3333, 0.1762], ["N", 0.8333, 0.6667, 0.1762], ["N", 0.8333, 0.1667, 0.1762], ["Ga", 0.0, 0.5, 0.2171], ["Ga", 0.1667, 0.8333, 0.2171], ["Ga", 0.0, 0.0, 0.2171], ["Ga", 0.1667, 0.3333, 0.2171], ["Ga", 0.3333, 0.6667, 0.2171], ["Ga", 0.3333, 0.1667, 0.2171], ["Ga", 0.5, 0.5, 0.2171], ["Ga", 0.6667, 0.8333, 0.2171], ["Ga", 0.5, 0.0, 0.2171], ["Ga", 0.6667, 0.3333, 0.2171], ["Ga", 0.8333, 0.6667, 0.2171], ["Ga", 0.8333, 0.1667, 0.2171], ["N", 0.1667, 0.6667, 0.2305], ["N", 0.3333, 1.0, 0.2305], ["N", 0.1667, 0.1667, 0.2305], ["N", 0.3333, 0.5, 0.2305], ["N", 0.5, 0.8333, 0.2305], ["N", 0.5, 0.3333, 0.2305], ["N", 0.6667, 0.6667, 0.2305], ["N", 0.8333, 1.0, 0.2305], ["N", 0.6667, 0.1667, 0.2305], ["N", 0.8333, 0.5, 0.2305], ["N", 0.0, 0.8333, 0.2305], ["N", 1.0, 0.3333, 0.2305], ["H", 0.3333, 1.0, 0.2518], ["H", 0.1667, 0.1667, 0.2518], ["H", 0.3333, 0.5, 0.2518], ["H", 0.5, 0.8333, 0.2518], ["H", 0.6667, 0.6667, 0.2518], ["H", 0.6667, 0.1667, 0.2518], ["H", 0.8333, 0.5, 0.2518], ["H", 0.0, 0.8333, 0.2518], ["H", 1.0, 0.3333, 0.2518], ["O", 0.6999, 0.805, 0.8494], ["N", 0.3865, 0.8628, 0.8362], ["O", 0.8196, 0.6077, 0.735], ["O", 0.1777, 0.3068, 0.9623], ["O", 0.6951, 0.5396, 0.8962], ["Y", 0.5645, 0.3127, 0.8379], ["O", 0.5124, 0.0113, 0.6249], ["O", 0.1596, 0.6407, 0.7896], ["N", 0.4152, 0.7908, 0.7505], ["O", 0.7466, 0.3301, 0.9191], ["O", 0.9834, 0.22, 0.7477], ["Y", 0.6934, 0.4888, 0.7732], ["Y", 0.4341, 0.1464, 0.7578], ["Hf", 0.3073, 0.635, 0.7202], ["N", 0.9603, 0.3264, 0.8044], ["Hf", 0.9787, 0.178, 0.9374], ["Y", 0.9413, 0.4613, 0.9413], ["O", 0.8508, 0.2896, 0.6873], ["N", 0.0775, 0.6528, 0.9126], ["N", 0.2481, 0.973, 0.6772], ["Y", 0.6282, 0.8091, 0.7675], ["N", 0.4682, 0.9089, 0.9177], ["O", 0.1568, 0.7957, 0.6249], ["Hf", 0.0236, 0.2221, 0.8295], ["N", 0.2635, 0.9428, 0.7819], ["Y", 0.9108, 0.6405, 0.8783], ["Y", 0.7991, 0.7613, 0.7084], ["N", 0.868, 0.2494, 0.9639], ["N", 0.9396, 0.9059, 0.6728], ["Hf", 0.135, 0.0237, 0.7023], ["O", 0.1249, 0.191, 0.6865], ["O", 0.8435, 0.9265, 0.7853], ["N", 0.3161, 0.66, 0.9555], ["O", 0.0128, 0.7728, 0.8404], ["O", 0.1015, 0.5612, 0.7276], ["Y", 0.9449, 0.798, 0.9415], ["O", 0.2993, 0.478, 0.7468], ["O", 0.622, 0.1528, 0.8594], ["O", 0.3732, 0.3241, 0.918], ["N", 0.5485, 0.5902, 0.6242], ["O", 0.8435, 0.7055, 0.6256], ["Y", 0.0538, 0.0661, 0.7662], ["Y", 0.1941, 0.969, 0.8247], ["Hf", 0.4264, 0.167, 0.6554], ["O", 0.0129, 0.8877, 0.7334], ["O", 0.6062, 0.9735, 0.7922], ["Hf", 0.3482, 0.8263, 0.7907], ["O", 0.56, 0.3688, 0.7366], ["O", 0.9687, 0.477, 0.863], ["O", 0.6694, 0.7844, 0.9092], ["N", 0.632, 0.3059, 0.6316], ["O", 0.0675, 0.3849, 0.9177], ["O", 0.7606, 0.5134, 0.8327], ["Y", 0.0377, 0.7129, 0.7517], ["Y", 0.1669, 0.5351, 0.8846], ["Y", 0.6575, 0.5068, 0.6514], ["Y", 0.6258, 0.9607, 0.8356], ["Y", 0.0901, 0.1474, 0.6424], ["N", 0.2522, 0.1535, 0.7359], ["Y", 0.2715, 0.2569, 0.8747], ["O", 0.3327, 0.685, 0.625], ["Y", 0.4122, 0.9909, 0.8767], ["N", 0.8081, 0.1001, 0.9121], ["Y", 0.2255, 0.1009, 0.9378], ["O", 0.6394, 0.9125, 0.9651], ["O", 0.1497, 0.3531, 0.8588], ["O", 0.4581, 0.4173, 0.8548], ["N", 0.5091, 0.2082, 0.9671], ["Y", 0.6002, 0.4213, 0.9345], ["Y", 0.3535, 0.8579, 0.6519], ["O", 0.6347, 0.6765, 0.6765], ["Y", 0.722, 0.1765, 0.649], ["Hf", 0.5255, 0.7796, 0.9345], ["Y", 0.0123, 0.7626, 0.6574], ["O", 0.5577, 0.2755, 0.7937], ["O", 0.5437, 0.0779, 0.6766], ["Y", 0.7824, 0.1868, 0.7703], ["O", 0.3807, 0.5847, 0.9025], ["N", 0.282, 0.1422, 0.6268], ["Y", 0.5699, 0.6154, 0.8765], ["O", 0.0908, 0.1342, 0.9058], ["O", 0.2653, 0.9777, 0.9089], ["Y", 0.3727, 0.3616, 0.7173], ["O", 0.2615, 0.4646, 0.6931], ["O", 0.8191, 0.5867, 0.961], ["N", 0.5048, 0.5374, 0.9584], ["N", 0.1677, 0.8762, 0.9611], ["Y", 0.8222, 0.761, 0.815], ["O", 0.6139, 0.1343, 0.7396], ["O", 0.9421, 0.8278, 0.8986], ["Y", 0.7636, 0.4031, 0.7143], ["Y", 0.8519, 0.9536, 0.887], ["Y", 0.655, 0.1155, 0.9417], ["Y", 0.9659, 0.5398, 0.8181], ["Y", 0.8243, 0.256, 0.8808], ["O", 0.8532, 0.1024, 0.8525], ["Y", 0.105, 0.4418, 0.7678], ["O", 0.8526, 0.401, 0.7573], ["O", 0.4684, 0.3401, 0.6763], ["O", 0.9138, 0.6622, 0.7879], ["Y", 0.5556, 0.9487, 0.7124], ["Y", 0.3744, 0.5603, 0.6531], ["O", 0.1846, 0.3626, 0.6276], ["Hf", 0.2514, 0.8068, 0.9325], ["O", 0.8415, 0.5773, 0.6801], ["O", 0.6372, 0.6391, 0.788], ["N", 0.4036, 0.7553, 0.6861], ["N", 0.9903, 0.0101, 0.9575], ["Hf", 0.3219, 0.4678, 0.9393], ["N", 0.1088, 0.1115, 0.8134], ["O", 0.7069, 0.8841, 0.7263], ["Y", 0.7486, 0.8301, 0.6437], ["N", 0.8498, 0.0808, 0.627], ["O", 0.3453, 0.1246, 0.8546], ["Y", 0.0389, 0.3125, 0.7044]]}, "structure_after_r2scan": {"lattice_angstrom": [[9.567, 5.524, 0.0], [-9.567, 5.524, 0.0], [0.0, 0.0, 47.842]], "sites_fractional": [["Ga", 0.9988, 0.4975, 0.5802], ["Ga", 0.1724, 0.8358, 0.5874], ["Ga", 0.9981, 0.0001, 0.5796], ["Ga", 0.1757, 0.3471, 0.5886], ["Ga", 0.3327, 0.6691, 0.5884], ["Ga", 0.3297, 0.1684, 0.5892], ["Ga", 0.5075, 0.5148, 0.587], ["Ga", 0.6427, 0.7977, 0.5849], ["Ga", 0.5082, 0.0022, 0.5867], ["Ga", 0.6568, 0.3288, 0.5912], ["Ga", 0.8385, 0.6754, 0.586], ["Ga", 0.8371, 0.1512, 0.5902], ["N", 0.1656, 0.6658, 0.5727], ["N", 0.3385, 0.0032, 0.574], ["N", 0.1631, 0.1722, 0.5731], ["N", 0.3364, 0.5068, 0.5728], ["N", 0.4971, 0.8311, 0.5725], ["N", 0.4973, 0.3372, 0.5746], ["N", 0.6762, 0.6607, 0.5686], ["N", 0.8206, 0.9813, 0.5729], ["N", 0.6766, 0.1718, 0.5749], ["N", 0.8308, 0.4999, 0.5755], ["N", 0.0078, 0.8369, 0.5724], ["N", 0.9994, 0.329, 0.5743], ["Ga", 0.1688, 0.6682, 0.5319], ["Ga", 0.3347, 0.0012, 0.5332], ["Ga", 0.1687, 0.1695, 0.5321], ["Ga", 0.3341, 0.5013, 0.5326], ["Ga", 0.4992, 0.8332, 0.5322], ["Ga", 0.5, 0.3346, 0.5337], ["Ga", 0.6673, 0.666, 0.53], ["Ga", 0.8295, 0.9974, 0.5319], ["Ga", 0.6685, 0.1683, 0.5337], ["Ga", 0.83, 0.4993, 0.5327], ["Ga", 0.001, 0.8323, 0.5315], ["Ga", 0.0, 0.3305, 0.5326], ["N", 0.0, 0.5, 0.5188], ["N", 0.1667, 0.8333, 0.5188], ["N", 0.0, 0.0, 0.5188], ["N", 0.1667, 0.3333, 0.5188], ["N", 0.3333, 0.6667, 0.5188], ["N", 0.3333, 0.1667, 0.5188], ["N", 0.5, 0.5, 0.5188], ["N", 0.6667, 0.8333, 0.5188], ["N", 0.5, 0.0, 0.5188], ["N", 0.6667, 0.3333, 0.5188], ["N", 0.8333, 0.6667, 0.5188], ["N", 0.8333, 0.1667, 0.5188], ["Ga", 0.0, 0.5, 0.4779], ["Ga", 0.1667, 0.8333, 0.4779], ["Ga", 0.0, 0.0, 0.4779], ["Ga", 0.1667, 0.3333, 0.4779], ["Ga", 0.3333, 0.6667, 0.4779], ["Ga", 0.3333, 0.1667, 0.4779], ["Ga", 0.5, 0.5, 0.4779], ["Ga", 0.6667, 0.8333, 0.4779], ["Ga", 0.5, 0.0, 0.4779], ["Ga", 0.6667, 0.3333, 0.4779], ["Ga", 0.8333, 0.6667, 0.4779], ["Ga", 0.8333, 0.1667, 0.4779], ["N", 0.1667, 0.6667, 0.4645], ["N", 0.3333, 1.0, 0.4645], ["N", 0.1667, 0.1667, 0.4645], ["N", 0.3333, 0.5, 0.4645], ["N", 0.5, 0.8333, 0.4645], ["N", 0.5, 0.3333, 0.4645], ["N", 0.6667, 0.6667, 0.4645], ["N", 0.8333, 1.0, 0.4645], ["N", 0.6667, 0.1667, 0.4645], ["N", 0.8333, 0.5, 0.4645], ["N", 0.0, 0.8333, 0.4645], ["N", 1.0, 0.3333, 0.4645], ["Ga", 0.1667, 0.6667, 0.4236], ["Ga", 0.3333, 1.0, 0.4236], ["Ga", 0.1667, 0.1667, 0.4236], ["Ga", 0.3333, 0.5, 0.4236], ["Ga", 0.5, 0.8333, 0.4236], ["Ga", 0.5, 0.3333, 0.4236], ["Ga", 0.6667, 0.6667, 0.4236], ["Ga", 0.8333, 1.0, 0.4236], ["Ga", 0.6667, 0.1667, 0.4236], ["Ga", 0.8333, 0.5, 0.4236], ["Ga", 0.0, 0.8333, 0.4236], ["Ga", 1.0, 0.3333, 0.4236], ["N", 0.0, 0.5, 0.4102], ["N", 0.1667, 0.8333, 0.4102], ["N", 0.0, 0.0, 0.4102], ["N", 0.1667, 0.3333, 0.4102], ["N", 0.3333, 0.6667, 0.4102], ["N", 0.3333, 0.1667, 0.4102], ["N", 0.5, 0.5, 0.4102], ["N", 0.6667, 0.8333, 0.4102], ["N", 0.5, 0.0, 0.4102], ["N", 0.6667, 0.3333, 0.4102], ["N", 0.8333, 0.6667, 0.4102], ["N", 0.8333, 0.1667, 0.4102], ["Ga", 0.0, 0.5, 0.3693], ["Ga", 0.1667, 0.8333, 0.3693], ["Ga", 0.0, 0.0, 0.3693], ["Ga", 0.1667, 0.3333, 0.3693], ["Ga", 0.3333, 0.6667, 0.3693], ["Ga", 0.3333, 0.1667, 0.3693], ["Ga", 0.5, 0.5, 0.3693], ["Ga", 0.6667, 0.8333, 0.3693], ["Ga", 0.5, 0.0, 0.3693], ["Ga", 0.6667, 0.3333, 0.3693], ["Ga", 0.8333, 0.6667, 0.3693], ["Ga", 0.8333, 0.1667, 0.3693], ["N", 0.1667, 0.6667, 0.3559], ["N", 0.3333, 1.0, 0.3559], ["N", 0.1667, 0.1667, 0.3559], ["N", 0.3333, 0.5, 0.3559], ["N", 0.5, 0.8333, 0.3559], ["N", 0.5, 0.3333, 0.3559], ["N", 0.6667, 0.6667, 0.3559], ["N", 0.8333, 1.0, 0.3559], ["N", 0.6667, 0.1667, 0.3559], ["N", 0.8333, 0.5, 0.3559], ["N", 0.0, 0.8333, 0.3559], ["N", 1.0, 0.3333, 0.3559], ["H", 0.3333, 1.0, 0.3346], ["H", 0.1667, 0.1667, 0.3346], ["H", 0.3333, 0.5, 0.3346], ["H", 0.5, 0.8333, 0.3346], ["H", 0.6667, 0.6667, 0.3346], ["H", 0.6667, 0.1667, 0.3346], ["H", 0.8333, 0.5, 0.3346], ["H", 0.0, 0.8333, 0.3346], ["H", 1.0, 0.3333, 0.3346], ["Ga", 0.9988, 0.4925, 0.0078], ["Ga", 0.1646, 0.8427, 0.9978], ["Ga", 0.9978, 0.0006, 0.9953], ["Ga", 0.1739, 0.3292, 0.001], ["Ga", 0.3282, 0.6668, 0.9955], ["Ga", 0.3636, 0.1752, 0.9981], ["Ga", 0.5053, 0.5132, 0.9984], ["Ga", 0.6675, 0.8502, 0.9997], ["Ga", 0.5009, 0.9985, 0.0052], ["Ga", 0.6502, 0.3181, 0.9992], ["Ga", 0.8315, 0.6545, 0.9995], ["Ga", 0.8421, 0.179, 0.9996], ["N", 0.1635, 0.6696, 0.0118], ["N", 0.3358, 0.0007, 0.0143], ["N", 0.1772, 0.1613, 0.0109], ["N", 0.3339, 0.5049, 0.0124], ["N", 0.492, 0.8269, 0.0142], ["N", 0.5051, 0.3491, 0.0151], ["N", 0.6743, 0.6795, 0.0116], ["N", 0.8381, 0.0094, 0.0129], ["N", 0.6688, 0.1645, 0.0146], ["N", 0.826, 0.4862, 0.0138], ["N", 0.993, 0.8301, 0.0121], ["N", 0.0118, 0.3335, 0.016], ["Ga", 0.1694, 0.6698, 0.0538], ["Ga", 0.3326, 0.0006, 0.0547], ["Ga", 0.1683, 0.1645, 0.0527], ["Ga", 0.3337, 0.501, 0.0533], ["Ga", 0.4987, 0.831, 0.0547], ["Ga", 0.4997, 0.3354, 0.0546], ["Ga", 0.6675, 0.6685, 0.0532], ["Ga", 0.8348, 0.0012, 0.0535], ["Ga", 0.668, 0.1673, 0.055], ["Ga", 0.8302, 0.4983, 0.055], ["Ga", 0.9987, 0.8337, 0.053], ["Ga", 0.0016, 0.3313, 0.0559], ["N", 0.0, 0.5, 0.0677], ["N", 0.1667, 0.8333, 0.0677], ["N", 0.0, 0.0, 0.0677], ["N", 0.1667, 0.3333, 0.0677], ["N", 0.3333, 0.6667, 0.0677], ["N", 0.3333, 0.1667, 0.0677], ["N", 0.5, 0.5, 0.0677], ["N", 0.6667, 0.8333, 0.0677], ["N", 0.5, 0.0, 0.0677], ["N", 0.6667, 0.3333, 0.0677], ["N", 0.8333, 0.6667, 0.0677], ["N", 0.8333, 0.1667, 0.0677], ["Ga", 0.0, 0.5, 0.1086], ["Ga", 0.1667, 0.8333, 0.1086], ["Ga", 0.0, 0.0, 0.1086], ["Ga", 0.1667, 0.3333, 0.1086], ["Ga", 0.3333, 0.6667, 0.1086], ["Ga", 0.3333, 0.1667, 0.1086], ["Ga", 0.5, 0.5, 0.1086], ["Ga", 0.6667, 0.8333, 0.1086], ["Ga", 0.5, 0.0, 0.1086], ["Ga", 0.6667, 0.3333, 0.1086], ["Ga", 0.8333, 0.6667, 0.1086], ["Ga", 0.8333, 0.1667, 0.1086], ["N", 0.1667, 0.6667, 0.122], ["N", 0.3333, 1.0, 0.122], ["N", 0.1667, 0.1667, 0.122], ["N", 0.3333, 0.5, 0.122], ["N", 0.5, 0.8333, 0.122], ["N", 0.5, 0.3333, 0.122], ["N", 0.6667, 0.6667, 0.122], ["N", 0.8333, 1.0, 0.122], ["N", 0.6667, 0.1667, 0.122], ["N", 0.8333, 0.5, 0.122], ["N", 0.0, 0.8333, 0.122], ["N", 1.0, 0.3333, 0.122], ["Ga", 0.1667, 0.6667, 0.1629], ["Ga", 0.3333, 1.0, 0.1629], ["Ga", 0.1667, 0.1667, 0.1629], ["Ga", 0.3333, 0.5, 0.1629], ["Ga", 0.5, 0.8333, 0.1629], ["Ga", 0.5, 0.3333, 0.1629], ["Ga", 0.6667, 0.6667, 0.1629], ["Ga", 0.8333, 1.0, 0.1629], ["Ga", 0.6667, 0.1667, 0.1629], ["Ga", 0.8333, 0.5, 0.1629], ["Ga", 0.0, 0.8333, 0.1629], ["Ga", 1.0, 0.3333, 0.1629], ["N", 0.0, 0.5, 0.1762], ["N", 0.1667, 0.8333, 0.1762], ["N", 0.0, 0.0, 0.1762], ["N", 0.1667, 0.3333, 0.1762], ["N", 0.3333, 0.6667, 0.1762], ["N", 0.3333, 0.1667, 0.1762], ["N", 0.5, 0.5, 0.1762], ["N", 0.6667, 0.8333, 0.1762], ["N", 0.5, 0.0, 0.1762], ["N", 0.6667, 0.3333, 0.1762], ["N", 0.8333, 0.6667, 0.1762], ["N", 0.8333, 0.1667, 0.1762], ["Ga", 0.0, 0.5, 0.2171], ["Ga", 0.1667, 0.8333, 0.2171], ["Ga", 0.0, 0.0, 0.2171], ["Ga", 0.1667, 0.3333, 0.2171], ["Ga", 0.3333, 0.6667, 0.2171], ["Ga", 0.3333, 0.1667, 0.2171], ["Ga", 0.5, 0.5, 0.2171], ["Ga", 0.6667, 0.8333, 0.2171], ["Ga", 0.5, 0.0, 0.2171], ["Ga", 0.6667, 0.3333, 0.2171], ["Ga", 0.8333, 0.6667, 0.2171], ["Ga", 0.8333, 0.1667, 0.2171], ["N", 0.1667, 0.6667, 0.2305], ["N", 0.3333, 1.0, 0.2305], ["N", 0.1667, 0.1667, 0.2305], ["N", 0.3333, 0.5, 0.2305], ["N", 0.5, 0.8333, 0.2305], ["N", 0.5, 0.3333, 0.2305], ["N", 0.6667, 0.6667, 0.2305], ["N", 0.8333, 1.0, 0.2305], ["N", 0.6667, 0.1667, 0.2305], ["N", 0.8333, 0.5, 0.2305], ["N", 0.0, 0.8333, 0.2305], ["N", 1.0, 0.3333, 0.2305], ["H", 0.3333, 1.0, 0.2518], ["H", 0.1667, 0.1667, 0.2518], ["H", 0.3333, 0.5, 0.2518], ["H", 0.5, 0.8333, 0.2518], ["H", 0.6667, 0.6667, 0.2518], ["H", 0.6667, 0.1667, 0.2518], ["H", 0.8333, 0.5, 0.2518], ["H", 0.0, 0.8333, 0.2518], ["H", 1.0, 0.3333, 0.2518], ["O", 0.7126, 0.8265, 0.851], ["N", 0.4019, 0.8845, 0.8325], ["O", 0.7787, 0.61, 0.733], ["O", 0.1751, 0.3182, 0.9616], ["O", 0.7317, 0.5827, 0.9041], ["Y", 0.5731, 0.3293, 0.8384], ["O", 0.5365, 0.0082, 0.6245], ["O", 0.1488, 0.654, 0.7876], ["N", 0.4249, 0.8242, 0.7513], ["O", 0.7407, 0.3357, 0.9184], ["O", 0.9992, 0.2513, 0.7471], ["Y", 0.6548, 0.5042, 0.7706], ["Y", 0.4288, 0.1587, 0.7578], ["Hf", 0.3246, 0.6621, 0.7207], ["N", 0.9703, 0.3556, 0.8025], ["Hf", 0.9745, 0.1915, 0.9373], ["Y", 0.9381, 0.4786, 0.9402], ["O", 0.8439, 0.302, 0.6865], ["N", 0.0836, 0.6583, 0.9112], ["N", 0.2537, 0.0002, 0.6766], ["Y", 0.6429, 0.8392, 0.7681], ["N", 0.4692, 0.9177, 0.9158], ["O", 0.1606, 0.8132, 0.625], ["Hf", 0.0338, 0.2546, 0.829], ["N", 0.2607, 0.9683, 0.7832], ["Y", 0.9322, 0.6667, 0.878], ["Y", 0.795, 0.7786, 0.7069], ["N", 0.8682, 0.2644, 0.9641], ["N", 0.9439, 0.9268, 0.6713], ["Hf", 0.1321, 0.0333, 0.7023], ["O", 0.1284, 0.2138, 0.6888], ["O", 0.8615, 0.9092, 0.7823], ["N", 0.3223, 0.667, 0.955], ["O", 0.0208, 0.7909, 0.8375], ["O", 0.1191, 0.5742, 0.7282], ["Y", 0.8642, 0.7822, 0.9368], ["O", 0.3325, 0.5108, 0.746], ["O", 0.629, 0.1698, 0.8582], ["O", 0.3712, 0.3245, 0.9194], ["N", 0.5672, 0.6509, 0.6181], ["O", 0.8491, 0.7215, 0.6243], ["Y", 0.059, 0.0759, 0.7663], ["Y", 0.1933, 0.9996, 0.8244], ["Hf", 0.4296, 0.1936, 0.6562], ["O", 0.0123, 0.8734, 0.729], ["O", 0.6702, 0.0247, 0.7913], ["Hf", 0.3318, 0.8387, 0.7899], ["O", 0.5356, 0.3679, 0.735], ["O", 0.9811, 0.4924, 0.8619], ["O", 0.6921, 0.8035, 0.9135], ["N", 0.6314, 0.322, 0.631], ["O", 0.0487, 0.3866, 0.9151], ["O", 0.7665, 0.5414, 0.841], ["Y", 0.9934, 0.6775, 0.7491], ["Y", 0.1738, 0.5456, 0.8854], ["Y", 0.6671, 0.5354, 0.6488], ["Y", 0.6417, 0.9868, 0.8341], ["Y", 0.0994, 0.1706, 0.644], ["N", 0.2445, 0.1594, 0.736], ["Y", 0.2817, 0.2776, 0.8756], ["O", 0.3282, 0.6976, 0.6259], ["Y", 0.4173, 0.0021, 0.8742], ["N", 0.8059, 0.1098, 0.9116], ["Y", 0.1952, 0.0822, 0.935], ["O", 0.631, 0.9209, 0.9655], ["O", 0.1719, 0.3801, 0.8571], ["O", 0.4795, 0.4349, 0.8598], ["N", 0.5179, 0.2147, 0.9674], ["Y", 0.5941, 0.4134, 0.9354], ["Y", 0.3597, 0.8825, 0.6515], ["O", 0.6345, 0.6971, 0.6735], ["Y", 0.7243, 0.1924, 0.6478], ["Hf", 0.5228, 0.7905, 0.9336], ["Y", 0.0146, 0.78, 0.6569], ["O", 0.5627, 0.3014, 0.7934], ["O", 0.5448, 0.1039, 0.6756], ["Y", 0.7999, 0.2284, 0.768], ["O", 0.3978, 0.596, 0.9037], ["N", 0.2882, 0.1564, 0.6266], ["Y", 0.5967, 0.6354, 0.879], ["O", 0.0873, 0.1518, 0.9038], ["O", 0.2642, 0.9799, 0.906], ["Y", 0.3543, 0.3661, 0.7151], ["O", 0.2653, 0.4911, 0.6922], ["O", 0.8262, 0.5924, 0.9617], ["N", 0.5147, 0.5411, 0.9591], ["N", 0.1752, 0.8909, 0.9605], ["Y", 0.8156, 0.7586, 0.8159], ["O", 0.6192, 0.1653, 0.738], ["O", 0.962, 0.8573, 0.8983], ["Y", 0.7296, 0.3961, 0.7121], ["Y", 0.8661, 0.9804, 0.8857], ["Y", 0.6518, 0.1243, 0.9414], ["Y", 0.9661, 0.5552, 0.8182], ["Y", 0.831, 0.2753, 0.8818], ["O", 0.8668, 0.1305, 0.8521], ["Y", 0.1364, 0.4632, 0.7687], ["O", 0.8602, 0.4302, 0.7485], ["O", 0.4724, 0.374, 0.6743], ["O", 0.8736, 0.6326, 0.7873], ["Y", 0.5626, 0.9774, 0.7126], ["Y", 0.3948, 0.597, 0.6546], ["O", 0.1971, 0.3793, 0.6266], ["Hf", 0.2495, 0.8201, 0.9309], ["O", 0.8379, 0.5925, 0.6783], ["O", 0.6183, 0.6563, 0.7908], ["N", 0.4133, 0.7826, 0.6861], ["N", 0.9745, 0.0109, 0.9561], ["Hf", 0.3333, 0.4765, 0.9406], ["N", 0.1167, 0.1477, 0.8114], ["O", 0.7105, 0.9066, 0.7255], ["Y", 0.7643, 0.8648, 0.6425], ["N", 0.8665, 0.1069, 0.6278], ["O", 0.3531, 0.1453, 0.8542], ["Y", 0.0383, 0.3463, 0.7041]]}, "definitions": "The barrier for holes is the channel's valence edge less the insulator's, and that for electrons is the insulator's conduction edge less the channel's. By our own rule, the glass's valence edge passes over one filled level for every 20 anions, which in oxides usually puts it 0.2 to 0.7 eV under the highest, and with nitrogen can put it further. Its conduction edge passes over up to as many empty levels that are spread over fewer than ten atoms.", "run_times": ["r²SCAN and HSE06 on the channel's crystal (4 atoms): 11 s on 16 vCPUs (Intel Xeon).", "melt, quench and vibrations of the glass with PET-MAD, 6 runs (98 atoms): 739 to 2,068 s each on 4 vCPUs (AMD EPYC, Intel Xeon).", "r²SCAN relaxation of the glass in the DFT code, 6 runs (98 atoms): 296 to 1,064 s each on 16 vCPUs (AMD EPYC, Intel Xeon).", "levels of the glass in the DFT code, once with HSE06 and twice with dielectric-dependent PBE0, 6 runs (98 atoms): 230 to 785 s each on 16 vCPUs (AMD EPYC, Intel Xeon).", "melt and quench of the insulator on the channel with PET-MAD, 10 runs (283 atoms): 484 to 1,239 s each on 16 vCPUs (AMD EPYC, Intel Xeon).", "r²SCAN relaxation of the stack in the DFT code, 10 runs (373 atoms): 462 to 1,413 s each on 16 vCPUs (Intel Xeon)."]}